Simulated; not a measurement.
{"step": "CF4* → CF3* + F*", "face": "Ru(0001)", "about": "Part of a network of reactions for the thermal atomic layer deposition of Ru on itself. The slab was cut from the crystal at rev-vdW-DF2's lattice (a = 2.711, c = 4.276 Å), and is 6.4 Å thick, with its lowest 50% of atoms held. In rev-vdW-DF2's tests of this slab with Cl, CO and an adatom, a finer k-mesh than the energies' moved an energy of adsorption by up to 0.01 eV (0.5%), a wider cell (where the site was the same) by 0.01 eV (0.6%), and more held layers by 0.07 eV (3.3%), where the percentages are of those energies' mean size.", "method": "Plane-wave PAW DFT in our DFT code. rev-vdW-DF2 made the structures and vibrations, from starts that learned potentials proposed, and r²SCAN+rVV10, optB88-vdW and RPBE are single points on those structures. optB88-vdW is close kin to rev-vdW-DF2, so their agreement shows little, and RPBE has no dispersion, so it binds large fragments too weakly. A star marks what is adsorbed. Each fragment is alone in its cell on a clean face, where a film that grows is crowded and rough. Energies are electronic, with no zero-point energy unless they say so. The slab is Ru64, with its lowest 32 atoms held, in a cell of 1.02 nm² by 25 Å, with a dipole correction. Its k-mesh is 2×2 shifted for structures and 3×3 shifted for energies, which are extrapolated from a Gaussian smearing of 0.2 eV. Each energy had a search for lower electronic states. rev-vdW-DF2's also tested for a magnet, and the other methods have spin only where it found one. Wavenumbers are with the slab held still, so by the reduced mass the stretch of a bond to one of its atoms is too low, by up to about half where that atom is much the lighter. Reactants and products are each at their lowest found, and apart, from runs that aren't among those timed here. Free molecules and solids were relaxed in rev-vdW-DF2 too, in cells and meshes of their own, and each method has one cutoff for them and the slab. Atoms count as bonded within 1.22 times the sum of their covalent radii plus 0.1 Å, and hollows of different stacking aren't told apart.", "search": "The learned potential PET-MAD began 18 scans and 40 guesses with the bonds half made, and refined the lowest, which it also tried at 24 other places. Another learned potential climbed from 32 copies of the lowest tops. DFT tried 3 of the lowest paths, and a lower one may exist. Moves between sites and conformers are taken to be faster than the step. One calculator jumped between all these structures, which is the likely cause of any warning on its trajectory's energy.", "known_errors": ["Against 15 barriers of small molecules on Ru, Rh, Ir and NiAl, derived from measurements (three are those of functionals that match molecular beams, one of them RPBE), the mean absolute error was 0.41 eV (46% of the mean size) in rev-vdW-DF2, 0.50 (55%) in r²SCAN+rVV10, 0.35 (39%) in optB88-vdW and 0.16 (18%) in RPBE. On average rev-vdW-DF2 put the 7 from the gas 0.56 eV (77%) too low, the 5 splittings on the surface 0.29 eV (31%) too low and the 3 recombinations 0.28 eV (22%) too high. In rev-vdW-DF2, 29 differences between them of over 0.2 eV (0.87 on average) were 58% off, and 86% had the right sign. So rev-vdW-DF2 missed our pass mark (0.2 eV and 25%, with differences under 50% off and 85% right in sign). RPBE met it. Trends between faces are barely tested. No measured case had a halogen, a precursor or a large ligand, or was on Mo or a silicide.", "A random 162 steps were searched again on PET-MAD alone, about three times as hard and from another seed. In rev-vdW-DF2 its top was over 0.1 eV lower (about 14% of a typical barrier) in 24, and that much higher in 11. Only 10 of the lower ones were converged saddles that lead to the products, and those were at most 0.5 eV lower.", "As a test of the program alone, VASP made r²SCAN+rVV10 single points on the same structures for 1099 steps of smaller fragments without spin. Its barriers differed from our DFT code's by a mean 0.004 eV (0.6% of their mean size), and by at most 0.03."], "outcome": "The top is a saddle that was converged on DFT's forces, with a negative curvature along its mode. DFT relaxations from its two sides gave the structures before and after it. Those could stop at 0.05 eV/Å, so either may be a shelf and no true minimum.", "top_above_the_reactants_eV": {"rev-vdW-DF2": 1.6, "r²SCAN+rVV10": 1.63, "optB88-vdW": 1.54, "RPBE": 1.77, "range": "0.23 eV, 14% of their mean size (0.09 eV without RPBE)"}, "top_above_the_free_molecule_eV": {"rev-vdW-DF2": 1.45, "r²SCAN+rVV10": 1.4, "optB88-vdW": 1.33, "RPBE": 1.85, "range": "0.52 eV, 34% of their mean size (0.12 eV without RPBE)", "signs": "agree"}, "reaction_energy_eV": {"rev-vdW-DF2": -0.64, "r²SCAN+rVV10": -0.81, "optB88-vdW": -0.71, "RPBE": -0.03, "range": "0.78 eV, 142% of their mean size (0.17 eV without RPBE)", "signs": "too near zero to tell"}, "rates": {"about": "By transition-state theory, at kT/h over the highest in free energy of the top and the two sides, with no tunnelling, diffusion or count of equivalent paths. Where two fragments meet, a constant is per site, and is to be multiplied by both coverages. The adsorbate's atoms vibrate harmonically on a rigid slab, with imaginary modes and those under 50 cm⁻¹ raised to that, which understates the entropy of what is loosely bound.", "°C": [200, 300, 400], "forward": {"rev-vdW-DF2_zero_point_change_to_the_top_eV": -0.1, "rev-vdW-DF2_prefactor_over_the_top_at_300_°C_per_s": "1.5e+13", "log10_rate_constant_per_s": {"rev-vdW-DF2": [-2.9, 0.0, 2.0], "r²SCAN+rVV10": [-3.3, -0.3, 1.8], "optB88-vdW": [-2.3, 0.5, 2.4], "RPBE": [-4.7, -1.5, 0.8], "range": [2.4, 2.0, 1.6], "range_without_RPBE": [1.0, 0.8, 0.6]}}, "backward": {"rev-vdW-DF2_zero_point_change_to_the_top_eV": 0.0, "rev-vdW-DF2_prefactor_over_the_top_at_300_°C_per_s": "6.2e+13", "log10_rate_constant_per_s": {"rev-vdW-DF2": [-10.1, -5.9, -2.9], "r²SCAN+rVV10": [-12.3, -7.7, -4.5], "optB88-vdW": [-10.2, -6.0, -3.0], "RPBE": [-5.4, -2.0, 0.4], "range": [6.9, 5.7, 4.9], "range_without_RPBE": [2.2, 1.8, 1.6]}}, "from_the_gas": {"about": "Of an ideal gas that is trapped at every collision, and then either leaves or takes this step, on 15 sites a nm².", "collisions_per_site_and_s_at_10_Pa": [8600.0, 7800.0, 7200.0], "log10_chance_per_collision": {"rev-vdW-DF2": [-16.4, -13.6, -11.6], "r²SCAN+rVV10": [-15.9, -13.1, -11.2], "optB88-vdW": [-15.1, -12.5, -10.6], "RPBE": [-20.7, -17.1, -14.5], "range": [5.6, 4.6, 3.9], "range_without_RPBE": [1.3, 1.1, 1.0]}}}, "in_rev-vdW-DF2": {"apart": {"CF4*": "no bond to the slab", "F*": "F to 3 Ru", "CF3*": "C to 1 Ru"}, "along_the_path": {"before": {"eV_against_the_top_on_the_structures_mesh": -1.55, "parting_F1–C2_Å": 1.34, "bonded": "no bond to the slab"}, "top": {"eV_against_the_top_on_the_structures_mesh": 0.0, "parting_F1–C2_Å": 2.12, "bonded": "F to 2 Ru"}, "after": {"eV_against_the_top_on_the_structures_mesh": -2.24, "parting_F1–C2_Å": 3.61, "bonded": "F to 3 Ru; C to 1 Ru; F to 1 Ru"}}, "at_the_top": {"bonds_to_the_slab_Å": {"F1–Ru(s)": [2.29, 2.34]}, "own_bonds_Å": {"C2–F3": 1.32, "C2–F4": 1.32, "C2–F5": 1.32}, "bader_charge_e": -0.47, "bader_charges_e": {"F1": -0.63, "C2": 2.01, "F3": -0.62, "F4": -0.61, "F5": -0.62}, "work_function_eV": {"clean": 5.3, "with_it": 5.09}, "d_band_centre_of_the_bonded_atoms_when_clean_eV": -1.46, "moment_of_the_cell_μB": 0.66, "largest_move_of_a_slab_atom_Å": 0.03, "wavenumbers_cm-1": "207i 7 13 21 61 74 103 135 184 494 494 658 906 1220 1225", "structure_Å": "F1 0.00 0.00 1.76; C2 -0.57 -0.26 3.78; F3 -1.80 0.21 3.88; F4 0.28 0.42 4.52; F5 -0.51 -1.56 4.02; Ru(s) 0.12 -1.54 0.00; Ru(s) -1.23 0.80 0.00"}}, "notes": ["No barrier was sought between the gas and its adsorbed state."], "run_times": ["a search for a fragment's poses with the learned potential PET-MAD (69 atoms): 561 s on 16 vCPUs (AMD EPYC).", "a search for a step's saddles with the learned potential PET-MAD (69 atoms): 783 s on 16 vCPUs (AMD EPYC).", "rev-vdW-DF2 search for a saddle and its ends in our DFT code, with the learned potential PET-MAD choosing the steps, 2 runs (69 atoms): 1,494 to 2,079 s each on 16 vCPUs (AMD EPYC).", "rev-vdW-DF2 relaxation of a slab in our DFT code (64 atoms): 29 s on 16 vCPUs (AMD EPYC).", "rev-vdW-DF2 single point on a slab in our DFT code, with a search for lower electronic states, 4 runs (64 to 69 atoms): 18 to 646 s each on 16 vCPUs (AMD EPYC).", "r²SCAN+rVV10 single point on a slab in our DFT code, with a search for lower electronic states, 3 runs (64 to 69 atoms): 115 to 3,052 s each on 16 vCPUs (AMD EPYC, Intel Xeon).", "optB88-vdW single point on a slab in our DFT code, with a search for lower electronic states, 3 runs (64 to 69 atoms): 35 to 323 s each on 16 vCPUs (AMD EPYC).", "RPBE single point on a slab in our DFT code, with a search for lower electronic states, 3 runs (64 to 69 atoms): 31 to 277 s each on 16 vCPUs (AMD EPYC).", "searches for saddles and their ends with a learned potential, and not DFT (69 atoms): 11 s on one shared H100.", "rev-vdW-DF2 force constants of an adsorbate by finite differences in our DFT code, 2 runs (69 atoms): 608 to 973 s each on 16 vCPUs (AMD EPYC)."]}